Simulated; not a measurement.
{"property": "core-level binding energies and their shifts (XPS)", "surface": "hydroxylated anatase TiO₂(001), with 4.7 terminal OH per nm²", "species": "AlMe2Cl (chlorodimethylaluminium), adsorbed whole. Its Al is bonded to 1 O of the surface. It accepts 1 hydrogen bond.", "structure_from": "r²SCAN+rVV10 in our DFT code relaxed it, after a search with a learned potential. It's the lowest structure found in which the adsorbate stays whole, but the search also met a lower product of a reaction. In that functional it lies at -1.67 eV from the clean slab and the free adsorbate.", "series": ["Core levels after adsorption of the methylaluminium chlorides on hydroxylated anatase TiO₂(001), with 4.7 terminal OH per nm², changing the number of Cl", "Core levels after adsorption of compounds of Al on hydroxylated anatase TiO₂(001), with 4.7 terminal OH per nm², changing the ligands", "Core levels after adsorption of AlMe2Cl on hydroxylated crystalline oxides, changing the oxide", "Core levels after adsorption of AlMe2Cl on anatase TiO₂(001), changing how the surface is ended"], "slab": "The slab was cut from the bulk crystal, with 4 trilayers, of which the lowest 2 are held. Split water has opened every third row of its Ti–O–Ti bridges, at places that were sought with the learned potential PET-MAD and ranked in r²SCAN+rVV10. Its back has the same ending, which is held too. Here its cell has 18 H, 78 O, 36 Ti, Al, 2 C and Cl in all, on 1.28 nm², which makes 0.78 of the added species per nm². The spacing of the opened rows is this cell's, and the slab leaves out the real clean face's reconstruction. One OH in six gives no hydrogen bond.", "definition": "A binding energy is the energy that takes one electron out of that atom's core shell, with the other electrons relaxed and the nuclei held, as in the main line of an X-ray photoelectron spectrum (XPS). It counts from the clean face's vacuum level, with the substrate's own lines held where they are on the clean face, as spectra are aligned in practice. A measured spectrum counts from the sample's Fermi level, and so lies several eV lower, so it's the distances between the lines here, the substrate's included, that compare with one. A shift is this line less the other, so that a positive one is a higher binding energy. Its initial-state part is the change in the depth of the shell's Kohn–Sham level without a hole, and its final-state part is the rest, which is negative where the hole is better screened. Satellites, multiplets and vibrations are left out.", "method": "Plane-wave PAW DFT in VASP 6.6.1, in r²SCAN, HSE06 and PBEsol, all on that one structure, with a cutoff of 450 eV, real-space projectors, Gaussian smearing of 0.05 eV, a shifted 2×2 mesh, and the Coulomb kernel cut off across the vacuum. The PAW files are H, O, Ti_sv, Al_GW, C and Cl_GW. Each energy is the difference of two self-consistent total energies, with and without the hole (ΔSCF). The hole is spherical and has no spin, and the rest of the core is frozen. The runs have no spin. The electron leaves the slab. Our own classical correction turns the thin slab, with a hole in every cell, into a thick solid with one hole. It treats the hole as a charge in a layered dielectric (after Komsa and Pasquarello, Phys. Rev. Lett. 110, 095505, 2013), whose permittivity is the slab's own answer to a field in r²SCAN. With a hole the bands' fillings are held, with few or no empty bands, so VASP's warnings of too few bands and of their order are expected. The energy is minimised until a step gains under 3 meV, or for at most 16 steps (twice, if those still gain over 30), in PBEsol from the ground state's orbitals, and then in each other functional from the last one's. That aims at the state which grows out of the ground state, though where the hole pulls an empty level down, electrons can drift into it. HSE06 took one point of that mesh, plus r²SCAN's change from there to the whole mesh. Charges are Bader's, from critic2, and count the hole's own. They're only a rough guide to a shift, since a hole makes its atom's basin swell, and the border between two atoms of one element moves easily. So a species' gain of Bader electrons overstates what the hole draws from the slab, most of all where its atom is bonded to the surface. A bond here is a distance within about 0.4 Å of the sum of two covalent radii.", "scale": "The calculation gives only differences, so each functional is made to match one measured line of each element, which no shift depends on: Al 2p3/2 at 72.7 eV from the Fermi level in aluminium (as given by Preobrajenski et al., 2021), with HSE06 made to match r²SCAN on AlCl3 gas instead; Cl 2p3/2 at 207.39 eV in HCl gas (as given by Beach, 1985); C 1s at 290.84 eV in CH4 gas (as given by Wang and Chong, 2025); O 1s at 539.9 eV in H2O gas (as given by Ozaki et al., 2016); Ti 2p3/2 at 453.8 eV from the Fermi level in titanium (as given by the X-Ray Data Booklet), with HSE06 made to match r²SCAN on TiCl4 gas instead. ", "known_errors": "Our lab check was on OH, water and small molecules on oxides, half of them on TiO₂. r²SCAN missed 14 measured shifts between two lines of one element in one sample by 0.30 eV on average, or 11% of their mean size (HSE06 by 0.31 eV and PBEsol by 0.29 eV), and by 1.1 at most, and had the right sign in 14 of the 14 of 0.2 eV or more. It missed 4 distances between lines of unlike elements by 0.34 eV on average, or 0.16% (HSE06 by 0.26 eV and PBEsol by 0.53 eV), and by 0.5 at most. That met our own marks. It had no case like this one, with such a species on this sort of substrate, so these values' errors may be larger. The scale of Al and Ti is set in a metallic crystal, and carries over to other materials less well. On such scales r²SCAN's binding energies of gases were off from measurements by -0.1 to +0.1 eV for Sn, -1.2 to -0.3 eV for Ti, -1.1 to -0.3 eV for Cr, +0.3 to +0.4 eV for Fe and +0.2 to +0.9 eV for Co (at most 0.3%), and no other element was tested. A distance between such a line and another element's has that error too, and shifts between like compounds should be surer. On the molecules by which we chose the PAW files, r²SCAN's shifts differed on average from those of all-electron PySCF, whose whole core relaxes, by 0.15 eV for Al (6%; 6 molecules; 0.09 eV in the final-state part alone), 0.09 eV for Cl (3%; 7 molecules; 0.03 eV in the final-state part alone), 0.05 eV for C (1%; 10 molecules; 0.03 eV in the final-state part alone), 0.03 eV for O (2%; 8 molecules; 0.05 eV in the final-state part alone) and 0.09 eV for Ti (3%; 3 molecules; 0.10 eV in the final-state part alone). In tests on a few insulators and semiconductors, a line moved by 0.03 eV on average and 0.16 at most with the holes twice as far apart, at the same coverage (21 holes, in PBEsol); by 0.03 eV on average and 0.10 at most with a thicker slab (9 holes, in PBEsol); by 0.01 eV on average and 0.08 at most with a finer k-mesh (15 holes, in PBEsol); by 0.03 eV on average and 0.13 at most with a cutoff of 600 eV and exact projectors (9 holes, in r²SCAN). Between our thin slabs of one compound, the distance of the substrate's own lines from each other varies by up to about 0.4 eV (0.7 in SrTiO₃). No shift of a surface species from a free molecule was checked against measurements, and such a one also has the error of the face's vacuum level. The lines are for this coverage, and include the field of the species in the other cells. In three PBEsol tests outside metals, a quarter of the coverage moved a line by 0.14 to 0.37 eV, or 14 to 27% of the species' change to the vacuum level. A line also depends on its structure: bonds 0.02 Å shorter moved one molecule's Hf 4f by 0.22 eV.", "substrate": {"about": "Its own lines are of a hole on one atom near the clean slab's middle, which is only 5 Å under its outermost atoms, moved by their initial-state shifts to the mean of that element's atoms there.", "binding_energy_eV": {"Ti 2p3/2": {"r²SCAN": 463.5, "HSE06": 463.84, "PBEsol": 463.03}, "O 1s": {"r²SCAN": 535.65, "HSE06": 535.76, "PBEsol": 535.69}}, "standard_deviation_of_those_atoms'_levels_in_r²SCAN_eV": {"Ti": 0.06, "O": 0.12}, "electronic_permittivity_in_the_slab's_middle_in_r²SCAN": 5.7, "change_of_the_vacuum_level_from_the_clean_face's_in_r²SCAN_eV": 0.36}, "lines": [{"line": "Al 2p3/2", "atom": "Al1", "which_is": "Al in AlMe2Cl, bonded to 2 C and Cl, and to O of the surface", "atoms_like_it_with_itself": 1, "bond_lengths_ang": {"C": [1.96, 1.96], "Cl": [2.2], "surface O": [1.88]}, "height_over_the_clean_face's_outermost_heavy_atom_ang": 1.8, "binding_energy_eV": {"r²SCAN": 78.34, "HSE06": 78.3, "PBEsol": 78.22}, "shifts": [{"from": "free AlMe2Cl's Al bonded to 2 C and Cl", "eV": {"r²SCAN": -2.12, "HSE06": -2.13, "PBEsol": -2.15}, "initial-state_part_in_r²SCAN_eV": -0.83, "final-state_part_in_r²SCAN_eV": -1.29}], "in_r²SCAN": {"bader_charge_without_and_with_the_hole_e": [2.35, 2.5], "species'_gain_of_bader_electrons_with_the_hole": 0.16, "correction_for_the_hole's_images_already_included_eV": 2.91}}, {"line": "Cl 2p3/2", "atom": "Cl2", "which_is": "Cl in AlMe2Cl, bonded to Al", "atoms_like_it_with_itself": 1, "bond_lengths_ang": {"Al": [2.2]}, "hydrogen_bonds": ["accepted from O, 2.16 Å from the H"], "height_over_the_clean_face's_outermost_heavy_atom_ang": 1.8, "binding_energy_eV": {"r²SCAN": 203.76, "HSE06": 203.74, "PBEsol": 203.78}, "shifts": [{"from": "free AlMe2Cl's Cl bonded to Al", "eV": {"r²SCAN": -1.59, "HSE06": -1.58, "PBEsol": -1.59}, "initial-state_part_in_r²SCAN_eV": -0.36, "final-state_part_in_r²SCAN_eV": -1.23}], "in_r²SCAN": {"bader_charge_without_and_with_the_hole_e": [-0.81, 0.0], "species'_gain_of_bader_electrons_with_the_hole": 0.1, "correction_for_the_hole's_images_already_included_eV": 2.91}}, {"line": "C 1s", "atom": "C3", "which_is": "C in AlMe2Cl, bonded to 3 H and Al", "atoms_like_it_with_itself": 2, "bond_lengths_ang": {"H": [1.09, 1.1, 1.1], "Al": [1.96]}, "height_over_the_clean_face's_outermost_heavy_atom_ang": 2.7, "binding_energy_eV": {"r²SCAN": 288.35, "HSE06": 288.39, "PBEsol": 288.45}, "shifts": [{"from": "free AlMe2Cl's C bonded to 3 H and Al", "eV": {"r²SCAN": -1.56, "HSE06": -1.55, "PBEsol": -1.54}, "initial-state_part_in_r²SCAN_eV": -0.52, "final-state_part_in_r²SCAN_eV": -1.04}], "in_r²SCAN": {"bader_charge_without_and_with_the_hole_e": [-0.67, -1.38], "species'_gain_of_bader_electrons_with_the_hole": 0.08, "range_of_the_like_atoms'_initial-state_shifts_from_this_one_eV": [0.0, 0.11], "correction_for_the_hole's_images_already_included_eV": 3.05}}, {"line": "O 1s", "atom": "O4", "which_is": "surface O bonded to H and Ti, and to Al of the species", "atoms_like_it_with_itself": 1, "bond_lengths_ang": {"H": [1.02], "Ti": [1.87], "species Al": [1.88]}, "hydrogen_bonds": ["donated to O, 1.48 Å from the H"], "height_over_the_clean_face's_outermost_heavy_atom_ang": 0.0, "binding_energy_eV": {"r²SCAN": 537.02, "HSE06": 537.05, "PBEsol": 536.98}, "shifts": [{"from": "the substrate's own line", "eV": {"r²SCAN": 1.37, "HSE06": 1.3, "PBEsol": 1.29}, "initial-state_part_in_r²SCAN_eV": 0.18, "final-state_part_in_r²SCAN_eV": 1.19}], "in_r²SCAN": {"bader_charge_without_and_with_the_hole_e": [-1.39, -0.86], "correction_for_the_hole's_images_already_included_eV": 2.6}}], "agreement_of_the_functionals": {"shifts_whose_sign_they_agree_on": 4, "shifts_whose_sign_they_disagree_on": 0, "their_mean_span": "0.03 eV, or 2% of the shifts' mean size"}, "clean_face's_top_atoms'_binding_energies_in_r²SCAN_eV": ["O bonded to H and Ti, 0.1 Å deep: 536.17", "O bonded to H and Ti, 0.1 Å deep: 536.97", "O bonded to 2 Ti, 0.9 Å deep: 535.73", "O bonded to 3 Ti, 1.9 Å deep: 535.79", "O bonded to 3 Ti, 3.5 Å deep: 535.63"], "structure": {"about": "In Å, with z along the outward normal. The atoms with lines are numbered, and the rest of the species and the slab's nearest atoms follow.", "cell_ang": [[11.325, 0.0, 0.0], [0.0, 11.325, 0.0], [0.0, 0.0, 25.0]], "atoms": ["Al1 0.00 0.00 0.00", "Cl2 -1.80 -1.26 0.04", "C3 -0.36 1.70 0.91", "O4 0.09 0.47 -1.82", "H -0.51 1.54 1.98", "H -1.28 2.18 0.56", "H 0.46 2.42 0.83", "C 1.64 -1.01 0.37", "H 2.46 -0.35 0.69", "H 1.98 -1.60 -0.49", "H 1.51 -1.73 1.19", "H 0.09 1.49 -1.89", "Ti 0.06 -0.58 -3.37", "H 3.34 0.04 -1.00", "H -0.39 3.21 -1.08", "H -3.15 0.01 -1.06", "O 0.04 2.97 -1.91", "O 1.95 -0.33 -3.79", "O -1.82 -0.34 -3.78", "O 0.08 -2.23 -2.76", "O 3.77 0.42 -1.78", "O 3.82 -2.25 -2.73", "O -3.66 0.43 -1.79", "H -3.69 2.00 -1.78", "O -3.72 -2.25 -2.74", "Ti 3.84 -0.59 -3.31", "O -3.68 2.99 -1.93", "O 0.06 -0.22 -5.32"]}, "run_times": ["the ground state of a slab in VASP, in PBEsol and then r²SCAN, with its answer to a field (136 atoms): 1,582 s on 16 vCPUs (Intel Xeon).", "the ground state of a slab in VASP, in PBEsol and then r²SCAN and then HSE06 (136 atoms): 3,600 s on 16 vCPUs (AMD EPYC).", "a core hole of a slab in VASP, in PBEsol and then r²SCAN, 4 runs (136 atoms): 658 to 835 s each on 16 vCPUs (AMD EPYC, Intel Xeon).", "a core hole of a slab in VASP, in PBEsol and then r²SCAN and then HSE06, 4 runs (136 atoms): 2,368 to 2,882 s each on 16 vCPUs (AMD EPYC, Intel Xeon)."]}